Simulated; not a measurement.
{"formula": "Co3Sn2", "space_group": "Pnma", "property": "surface energy and work function", "of": {"face": "(0 0 1)", "termination": "Sn, with 3 Co at 0.25 Å beneath it as cut"}, "method": {"name": "r²SCAN on a slab", "program": "dft", "known_error": "In our r²SCAN tests on four faces of Fe and Ni, work functions were 0.25 to 1.0 eV too low, and Fe's mean surface energy matched measurement; other magnets' are untested."}, "notes": ["The slab was started in the crystal's magnetic order, and no other was tried at the face.", "The surface stress is rough: in our test on one face of a metal, it went from 0.8 to 1.9 N/m with the mesh and the thickness.", "The moments are sizes, for each element's outermost atoms, however deep those lie. Each is within a sphere whose radius is about 0.4 of its atom's shortest bond, so a change in that bond at the face changes the value by that alone.", "The cut breaks 27.3 Co–Sn (2.57 to 2.91 Å) and 10.9 Co–Co (2.82 Å) bonds per nm², for the two new faces together.", "The slab is bare and stoichiometric. A learned potential (PET-OMat) chose its cut and starting positions, from which r²SCAN relaxed it. A reconstruction may have been missed, and no other thickness was tried.", "The values leave out spin–orbit coupling.", "The remaining notes are on the crystal's structure and ground state.", "r²SCAN puts the magnetic metals Cr, Fe and Co too low in energy beside many of their compounds, so one that has been made can seem unstable, most of all where that element is among its competing phases. r²SCAN puts grey tin, the reference for Sn, about 0.1 eV per atom too far below white tin, the metal (against the real difference in Mehl et al., arXiv:2010.07168). So a metal's formation energy can be about 0.1 eV too high for each Sn atom, as our fit to measured intermetallics also finds, with a wide scatter. That changes its energy above the hull only where elemental Sn is a competing phase.", "r²SCAN can give a metal moments that are too large, or that the real one lacks, and can choose the wrong order."], "structure": {"cell": {"a": 7.166, "b": 5.12, "c": 8.333}, "sites": [["Co", "4c", 0.0877, 0.25, 0.1212], ["Co", "8d", 0.2239, 0.51, 0.8788], ["Sn", "4c", 0.3948, 0.25, 0.651], ["Sn", "4c", 0.4433, 0.25, 0.0969]], "relaxed_in": "r²SCAN", "starting_structure": "a calculated one from the Materials Project", "slab": {"atoms": 40, "thickness_A": 16.7, "surface_cell": {"a": 5.12, "b": 7.17, "gamma": 90.0}}}, "values": {"surface_energy_J_per_m2": 1.14, "work_function_eV": 4.42, "tensile_surface_stress_averaged_over_directions_N_per_m": 0.9, "outer_atoms_move_out_from_slab_middle_A": {"Sn": 0.13}, "moment_within_spheres_of_topmost_atoms_μB": {"Co": 1.79}, "their_moment_within_spheres_in_the_crystal_μB": {"Co": {"least": 1.3, "greatest": 1.63}}}, "ground_state": {"method": "r²SCAN", "program": "dft", "energy_above_hull_meV_per_atom": 96, "magnetic_order": "ferromagnetic"}, "notes_on_the_results": {"notes": ["Another cut of this face gives 1.26 J/m²."]}, "run_times": {"this_property": ["The learned potential PET-OMat, first guess at the structure, which DFT may not use (20 atoms): 13 s on 4 vCPUs (AMD EPYC).", "The learned potential PET-OMat, screening and relaxations of candidate slabs, 3 runs (at most 96 atoms): from 53 s (1 face) to 2.1 min (12 faces) on 16 vCPUs (Intel Xeon), summing to 4.2 min.", "r²SCAN relaxation in a fixed cell, 4 runs (40 atoms, spin-polarised, cell with vacuum): from 4.3 min (32 k-points, 8 steps) to 16 min (48 k-points, 11 steps) on 16 vCPUs, summing to 38 min.", "r²SCAN single point, 7 runs (spin-polarised): from 88 s (20 atoms, 704 k-points) to 5.1 min (40 atoms, 88 k-points, cell with vacuum) on 16 vCPUs (AMD EPYC), summing to 19 min.", "Together these used 16 vCPU-hours.", "These runs were for 4 cuts of its faces together."]}}